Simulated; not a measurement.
{"material": "amorphous SiO₂/largely crystalline HfO₂ with an oxide layer of 75% Tc and 25% Ba", "family": "dipole layers between amorphous silica and largely crystalline hafnia", "design": {"dopant": "Tc", "codopant": "Ba", "share": 25}, "added_cations_1e14_per_cm2": {"Ba": 1.81, "Tc": 5.44}, "method": "Learned potentials made this structure. NEP89 quenched the two films, and PET-MAD relaxed them, and then, with every mass set to 25 u, melted the middle of the stack at 5000 K, held it at 3200 K for 4.5 ps, cooled it to 1400 K in 9 ps and then to 100 K, and relaxed it. r²SCAN at 500 eV (PAW, Γ point, dipole correction) then relaxed it for up to 12 steps, towards 0.12 eV/Å. Atoms tagged 0 stayed where the potentials put them, and those tagged 2 moved as one body. The undoped stacks' and crystalline oxides' values were calculated beforehand in the DFT code, with the same PAW files. A threshold shift is the vacuum step of a blank, which is the same stack with a layer of HfO₂, less this stack's. In trials with Tc alone, no chain of bonds joined the silica to the hafnia in 8 of 11 cells. The shift of such a cell is that of two separate faces with the oxide between them, and not of a bonded gate stack.", "check_against_measurements": "This method missed its check: for six elements, differences between mean shifts were 0.32 V off, where 0.25 was allowed and predicting no change gives 0.44. That supports a large change's direction, and not its size. The other quantities are unchecked. No measured shift was compared for Ba. No measured shift was compared for Tc.", "limits": "There is no silicon channel, gate metal or fixed charge, and the layer was put at the interface by hand. The potentials have no explicit long-range electrostatics. PET-MAD's energies favour large dipoles more than r²SCAN's do, so it probably exaggerates differences between layers. The slab's free faces can set its gap. The melt's height is fixed by an assumed volume for each oxide, which the added thickness mostly repeats.", "note": "This is one small glass. Its step scatters from glass to glass by 0.6 to 1.2 V, depending on the layer, so only the mean of many is a prediction. A state's shares are as the DFT code divides it among the atoms, and another division would give other shares.", "zero_of_the_shifts": "The blank only adds HfO₂ to HfO₂, which should shift nothing, yet its vacuum step lies 0.26 ± 0.05 V from that of the stack with no layer, for an unknown cause. So the zero of these shifts is unsure by about that much, and those from the blank were mostly more negative than the measured ones.", "left_out_of_the_mean_because": "the gap was under 0.2 eV", "r2SCAN": {"vacuum_step_hafnia_less_silica_eV": -1.296, "slab_gap_eV": 0.155, "highest_filled_state_shares": {"O": 0.93, "Si": 0.05, "Hf": 0.0, "Tc": 0.0, "Ba": 0.02}, "lowest_empty_state_shares": {"O": 0.49, "Si": 0.0, "Hf": 0.02, "Tc": 0.48, "Ba": 0.0}, "threshold_shift_V": -0.33, "largest_force_left_eV_per_angstrom": 0.1, "dopants": {"Ba": {"effective_coordination_number": 5.79, "oxygen_bond_angstrom": 2.738, "share_of_its_oxygens_on_Si": 0.89, "share_of_its_oxygens_on_Hf": 0.0}, "Tc": {"effective_coordination_number": 3.92, "oxygen_bond_angstrom": 1.721, "share_of_its_oxygens_on_Si": 0.0, "share_of_its_oxygens_on_Hf": 0.58}}, "Si_O_Si_bridges": 44, "oxygens_on_one_Si": 8, "O_O_bonds": 0}, "structure_from_the_learned_potentials": {"cell_angstrom": [10.5, 10.5, 32.0], "elements": "O Si O O O O O O O O O O O Si Si Si O O Si Si O O O O Si Si O Si Si O Si O Si O O O O Si O Si Si O O O Si O O O O O Si O O O O O O O Si O Si O Si O O Si Si Si Si O O O O Hf O O O Hf O O O Hf O O Hf O O Hf Hf O O Hf O O O O Hf O O O O Hf Hf O Hf O Hf Hf O Hf O O O Hf O O Hf O O Hf O O O Hf Hf O Hf O O O O Hf Hf O O Hf O O O O O Hf O O O O O Tc Tc O O Ba O O Tc O O O O O Tc O Tc O Tc Ba O O O O O O O O O", "tags": "1001100011101111001100100000111001101100011111010110100111100001110011001211212221112211222111111221212222212112122211212211211122122112211122211111111111111111111111111111111", "positions_angstrom": [[4.957, 10.354, 13.778], [8.002, 7.991, 6.202], [7.133, 3.147, 7.573], [7.942, 6.516, 9.609], [1.238, 6.214, 10.843], [8.863, 3.274, 5.665], [6.727, 7.056, 5.815], [1.797, 2.548, 8.652], [9.25, 8.644, 10.208], [4.607, 3.889, 12.517], [2.862, 8.112, 9.807], [3.029, 1.208, 6.738], [10.204, 9.7, 12.319], [4.789, 0.196, 12.26], [0.448, 3.284, 11.987], [3.475, 2.831, 11.817], [7.755, 9.486, 5.54], [6.931, 1.698, 5.316], [4.623, 4.693, 11.064], [8.447, 4.545, 16.117], [6.109, 5.636, 7.948], [7.339, 0.576, 7.677], [0.056, 3.345, 10.417], [2.779, 5.827, 8.554], [5.842, 5.8, 6.361], [6.678, 1.872, 8.443], [9.803, 2.257, 8.121], [6.895, 0.259, 6.118], [4.31, 8.846, 9.656], [2.037, 3.412, 12.256], [0.575, 6.122, 12.322], [10.271, 7.116, 8.333], [10.006, 3.238, 6.802], [9.61, 5.58, 15.592], [7.732, 3.023, 12.461], [5.298, 10.439, 6.12], [6.052, 5.224, 10.544], [7.386, 1.909, 11.404], [10.113, 4.796, 7.248], [2.876, 5.554, 6.954], [8.895, 7.682, 8.992], [7.053, 2.348, 9.895], [8.534, 0.783, 11.222], [4.621, 9.65, 11.009], [9.103, 8.536, 11.862], [0.006, 1.852, 12.589], [8.03, 8.326, 7.787], [3.878, 3.439, 10.32], [1.516, 6.285, 6.369], [6.977, 1.554, 18.057], [10.086, 0.622, 11.588], [4.183, 9.732, 8.286], [6.084, 1.127, 11.927], [0.881, 2.665, 6.153], [4.234, 6.1, 6.23], [7.669, 8.408, 12.454], [7.976, 4.902, 17.673], [3.724, 6.015, 11.048], [2.592, 6.539, 10.013], [3.01, 3.944, 6.761], [10.464, 6.344, 6.909], [6.355, 4.455, 5.546], [4.367, 0.51, 7.324], [10.335, 4.658, 12.586], [0.424, 0.802, 10.18], [6.356, 6.34, 9.37], [2.219, 2.569, 7.072], [7.271, 3.165, 5.96], [0.381, 2.187, 9.333], [5.471, 7.69, 9.464], [9.401, 7.14, 5.903], [5.075, 1.674, 8.226], [7.514, 7.425, 23.023], [9.19, 10.136, 26.256], [5.316, 9.532, 21.786], [1.196, 3.784, 16.065], [5.69, 8.673, 24.862], [9.194, 1.046, 22.483], [2.19, 0.896, 24.676], [2.191, 3.421, 24.864], [7.441, 0.93, 26.632], [7.405, 3.72, 21.521], [0.355, 2.253, 22.999], [9.136, 3.092, 16.533], [7.44, 7.554, 25.152], [3.939, 6.181, 26.623], [1.262, 7.304, 16.79], [5.756, 0.779, 22.633], [2.191, 10.138, 26.257], [3.942, 8.988, 26.683], [9.188, 0.89, 24.673], [4.082, 8.802, 20.332], [5.512, 4.38, 22.29], [2.07, 5.697, 18.719], [10.378, 1.683, 18.108], [0.39, 7.596, 23.079], [6.728, 5.888, 19.081], [3.941, 0.93, 26.627], [2.191, 8.671, 24.865], [1.771, 2.428, 20.88], [5.691, 6.147, 24.671], [0.283, 3.803, 21.172], [3.94, 2.306, 25.157], [9.19, 3.416, 24.867], [5.691, 4.89, 26.253], [7.437, 3.74, 26.682], [3.939, 7.557, 25.154], [0.815, 8.457, 21.368], [7.439, 8.988, 26.679], [8.742, 3.062, 18.558], [3.942, 1.648, 22.904], [0.442, 3.737, 26.682], [4.771, 0.14, 19.187], [5.691, 10.139, 26.256], [9.192, 8.667, 24.864], [0.438, 6.178, 26.632], [7.278, 8.488, 21.384], [8.911, 2.286, 20.816], [9.194, 6.14, 24.671], [1.095, 5.713, 15.497], [2.185, 6.145, 24.673], [3.941, 3.74, 26.682], [6.548, 9.407, 17.082], [9.286, 6.367, 22.464], [0.44, 7.551, 25.157], [7.753, 9.882, 19.616], [2.038, 1.127, 22.27], [4.71, 5.425, 19.949], [0.441, 8.987, 26.684], [7.44, 6.181, 26.624], [6.94, 3.746, 19.532], [2.19, 4.889, 26.255], [7.439, 2.303, 25.158], [7.339, 2.211, 23.015], [2.581, 9.904, 21.27], [0.441, 2.302, 25.156], [5.69, 3.422, 24.862], [9.08, 4.325, 22.389], [8.068, 7.391, 18.32], [0.214, 10.336, 22.001], [5.693, 0.896, 24.675], [9.191, 4.888, 26.256], [0.438, 0.928, 26.628], [2.785, 4.677, 21.923], [5.566, 6.619, 14.485], [7.654, 10.249, 22.361], [1.46, 6.302, 13.666], [7.904, 9.115, 18.049], [5.589, 1.685, 19.116], [5.898, 7.765, 19.969], [2.316, 1.538, 17.016], [7.588, 5.641, 12.917], [2.56, 7.487, 20.558], [9.848, 7.134, 12.337], [4.638, 6.788, 15.883], [3.238, 5.73, 15.816], [5.916, 1.895, 20.876], [0.266, 1.156, 15.369], [7.617, 5.808, 20.891], [4.497, 2.769, 18.483], [4.262, 5.421, 21.644], [9.239, 9.71, 17.223], [1.874, 7.343, 18.48], [4.341, 6.944, 22.44], [0.785, 2.101, 16.645], [6.801, 1.542, 14.561], [9.25, 8.054, 21.138], [3.348, 8.304, 18.338], [7.253, 4.314, 15.121], [4.097, 8.36, 15.882], [10.143, 4.089, 19.335], [0.374, 5.76, 21.335], [3.523, 1.265, 12.016], [5.55, 6.406, 17.348], [0.533, 8.187, 19.228]]}, "structure_after_r2SCAN": {"cell_angstrom": [10.5, 10.5, 32.0], "elements": "O Si O O O O O O O O O O O Si Si Si O O Si Si O O O O Si Si O Si Si O Si O Si O O O O Si O Si Si O O O Si O O O O O Si O O O O O O O Si O Si O Si O O Si Si Si Si O O O O Hf O O O Hf O O O Hf O O Hf O O Hf Hf O O Hf O O O O Hf O O O O Hf Hf O Hf O Hf Hf O Hf O O O Hf O O Hf O O Hf O O O Hf Hf O Hf O O O O Hf Hf O O Hf O O O O O Hf O O O O O Tc Tc O O Ba O O Tc O O O O O Tc O Tc O Tc Ba O O O O O O O O O", "tags": "1001100011101111001100100000111001101100011111010110100111100001110011001211212221112211222111111221212222212112122211212211211122122112211122211111111111111111111111111111111", "positions_angstrom": [[4.889, 10.361, 13.779], [8.002, 7.991, 6.202], [7.133, 3.147, 7.573], [7.942, 6.522, 9.622], [1.243, 6.184, 10.823], [8.863, 3.274, 5.665], [6.727, 7.056, 5.815], [1.797, 2.548, 8.652], [9.266, 8.648, 10.202], [4.607, 3.854, 12.494], [2.862, 8.108, 9.819], [3.029, 1.208, 6.738], [10.175, 9.706, 12.32], [4.781, 0.175, 12.251], [0.448, 3.272, 11.973], [3.473, 2.816, 11.769], [7.755, 9.486, 5.54], [6.931, 1.698, 5.316], [4.624, 4.682, 11.05], [8.43, 4.651, 16.089], [6.109, 5.636, 7.948], [7.339, 0.576, 7.677], [0.045, 3.341, 10.408], [2.779, 5.827, 8.554], [5.842, 5.8, 6.361], [6.678, 1.872, 8.443], [9.803, 2.257, 8.121], [6.895, 0.259, 6.118], [4.311, 8.84, 9.647], [2.038, 3.391, 12.224], [0.592, 6.107, 12.301], [10.271, 7.116, 8.333], [10.006, 3.238, 6.802], [9.62, 5.637, 15.529], [7.706, 3.017, 12.463], [5.298, 10.439, 6.12], [6.051, 5.22, 10.538], [7.378, 1.896, 11.403], [10.113, 4.796, 7.248], [2.876, 5.554, 6.954], [8.895, 7.682, 8.992], [7.013, 2.351, 9.906], [8.544, 0.804, 11.176], [4.639, 9.629, 11.003], [9.112, 8.523, 11.849], [-0.002, 1.849, 12.583], [8.03, 8.326, 7.787], [3.876, 3.444, 10.287], [1.516, 6.285, 6.369], [6.879, 1.821, 17.971], [10.083, 0.622, 11.578], [4.183, 9.732, 8.286], [6.1, 1.089, 11.951], [0.881, 2.665, 6.153], [4.234, 6.1, 6.23], [7.677, 8.348, 12.42], [7.972, 5.072, 17.631], [3.723, 6.002, 11.052], [2.6, 6.533, 10.007], [3.01, 3.944, 6.761], [10.464, 6.344, 6.909], [6.355, 4.455, 5.546], [4.367, 0.51, 7.324], [10.348, 4.649, 12.588], [0.441, 0.803, 10.183], [6.357, 6.339, 9.364], [2.219, 2.569, 7.072], [7.271, 3.165, 5.96], [0.381, 2.183, 9.326], [5.467, 7.683, 9.453], [9.401, 7.14, 5.903], [5.075, 1.674, 8.226], [7.462, 7.698, 22.936], [9.142, 10.43, 26.19], [5.275, 9.79, 21.701], [1.165, 3.762, 16.034], [5.642, 8.967, 24.796], [9.159, 1.303, 22.435], [2.142, 1.19, 24.61], [2.143, 3.715, 24.798], [7.393, 1.224, 26.566], [7.369, 3.959, 21.465], [0.308, 2.537, 22.92], [9.109, 3.208, 16.543], [7.391, 7.848, 25.086], [3.891, 6.474, 26.557], [1.277, 7.31, 16.746], [5.709, 1.026, 22.583], [2.143, 10.432, 26.191], [3.893, 9.282, 26.617], [9.14, 1.184, 24.607], [4.024, 9.006, 20.298], [5.486, 4.622, 22.25], [2.059, 5.886, 18.814], [10.271, 1.784, 18.159], [0.333, 7.888, 23.007], [6.697, 6.092, 18.999], [3.893, 1.224, 26.561], [2.143, 8.965, 24.799], [1.763, 2.703, 20.83], [5.643, 6.441, 24.605], [0.278, 4.08, 21.142], [3.892, 2.599, 25.09], [9.142, 3.71, 24.801], [5.642, 5.183, 26.186], [7.389, 4.034, 26.616], [3.891, 7.85, 25.088], [0.749, 8.708, 21.295], [7.391, 9.282, 26.613], [8.738, 3.252, 18.573], [3.903, 1.896, 22.825], [0.394, 4.031, 26.616], [4.734, 0.416, 19.11], [5.643, 10.433, 26.19], [9.144, 8.961, 24.798], [0.39, 6.472, 26.566], [7.228, 8.761, 21.303], [8.845, 2.53, 20.754], [9.146, 6.434, 24.605], [1.093, 5.693, 15.45], [2.137, 6.438, 24.607], [3.893, 4.033, 26.616], [6.543, 9.629, 16.952], [9.229, 6.628, 22.403], [0.392, 7.845, 25.091], [7.725, 10.1, 19.478], [2.001, 1.382, 22.2], [4.67, 5.646, 19.88], [0.393, 9.281, 26.618], [7.392, 6.475, 26.558], [6.863, 3.942, 19.473], [2.142, 5.182, 26.189], [7.391, 2.597, 25.092], [7.291, 2.472, 22.953], [2.539, 10.169, 21.177], [0.393, 2.596, 25.09], [5.642, 3.716, 24.796], [9.037, 4.587, 22.322], [8.018, 7.572, 18.233], [0.171, 10.603, 21.938], [5.645, 1.19, 24.609], [9.142, 5.182, 26.19], [0.39, 1.222, 26.562], [2.765, 4.948, 21.892], [5.49, 6.567, 14.347], [7.616, 10.515, 22.271], [1.499, 6.276, 13.637], [7.876, 9.293, 17.933], [5.527, 1.954, 19.052], [5.859, 8.0, 19.876], [2.164, 1.466, 17.006], [7.619, 5.663, 12.841], [2.498, 7.73, 20.536], [9.885, 7.136, 12.33], [4.589, 6.769, 15.755], [3.245, 5.639, 15.79], [5.861, 2.124, 20.812], [0.068, 1.177, 15.408], [7.566, 6.023, 20.806], [4.416, 3.03, 18.441], [4.252, 5.654, 21.574], [9.246, 9.825, 17.132], [1.836, 7.499, 18.432], [4.36, 7.218, 22.285], [0.66, 2.115, 16.652], [6.564, 1.77, 14.536], [9.195, 8.298, 21.047], [3.297, 8.478, 18.299], [7.223, 4.412, 15.111], [3.972, 8.312, 15.712], [10.132, 4.318, 19.296], [0.343, 6.035, 21.298], [3.535, 1.254, 11.963], [5.535, 6.526, 17.224], [0.493, 8.358, 19.134]]}, "run_times": ["melt and quench of 2 cells with the learned potential PET-MAD, 64 runs (175 atoms): 2,248 to 10,662 s each on 4 vCPUs (AMD EPYC, Intel Xeon).", "r²SCAN relaxation, 127 runs (175 atoms): 218 to 2,602 s each on 16 vCPUs (AMD EPYC, Intel Xeon).", "HSE06 single point, 2 runs (175 atoms): 895 to 1,028 s each on 16 vCPUs (AMD EPYC)."]}